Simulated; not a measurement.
{"formula": "Ti2RhPtAl2", "space_group": "P-6m2", "property": "plasma frequency and Fermi velocity", "method": {"name": "r²SCAN", "program": "The DFT code and BoltzTraP2 26.3.1", "known_error": "In our tests on 28 metals, its plasma frequencies missed the measured ones by 13% in the median and were mostly too high, most of all in the magnets Fe and FeSn, at 1.7 and 2.6 times the measured."}, "notes": ["BoltzTraP2 interpolated the bands from 1268 irreducible k-points. The sums over the Fermi surface are at 300 K, without spin–orbit coupling. The plasma frequency is Drude's, unscreened. All electrons are taken to have one mean free path λ, which isn't calculated. Correlations that make electrons heavier are left out.", "These are the figures of the magnetic order that is given, and can change much with that order."], "caution": "The crystal's structure or ground state is in some doubt; see the notes after the results.", "values": {"plasma_frequency_eV": 3.47, "rms_fermi_velocity_1e5_m_per_s": 3.39, "resistivity_times_mean_free_path_1e-16_ohm_m2": 15.6, "lowest_plasma_frequency_eV": 3.42, "highest_plasma_frequency_eV": 3.58, "resistivity_times_mean_free_path_along_best_axis_1e-16_ohm_m2": 13.3, "resistivity_times_mean_free_path_along_worst_axis_1e-16_ohm_m2": 17.1, "spin_polarisation_of_current_percent": -6}, "structure": {"cell": {"a": 4.41, "c": 5.34}, "sites": [["Ti", "2g", 0, 0, 0.2406], ["Rh", "1c", "1/3", "2/3", 0], ["Pt", "1f", "2/3", "1/3", 0.5], ["Al", "1d", "1/3", "2/3", 0.5], ["Al", "1e", "2/3", "1/3", 0]], "relaxed_in": "r²SCAN", "starting_structure": "a calculated one from the Open Quantum Materials Database"}, "ground_state": {"method": "r²SCAN", "program": "dft", "energy_above_hull_meV_per_atom": 48, "magnetic_order": "ferrimagnetic"}, "notes_on_the_results": {"notes": ["The plasma frequency is 3.42 eV in the ab plane and 3.58 along c, with a root mean square of 3.47.", "The resistivity times λ is 17.1 × 10⁻¹⁶ Ω m² in the ab plane and 13.3 along c, with a harmonic mean of 15.6.", "The mean plasma frequency is 2.38 eV for the majority spin and 2.53 eV for the minority spin, which add in squares. In these sums the two spins have 0.38 and 0.22 states per eV and atom, with root-mean-square velocities of 2.91 and 4.10 × 10⁵ m/s. With one relaxation time, the current's spin polarisation is 6%, in favour of the minority spin.", "The remaining notes are on the crystal's structure and ground state.", "Only some starts reach its moments, and DFT often gives such a metal moments that the real one lacks, so this one's may not be real.", "In its magnetic order, a distortion shifts atoms by up to 0.02 Å, which is averaged out in the structure that is given."]}, "run_times": {"this_property": ["r²SCAN single point with band energies, 9 runs (12 atoms, 864 k-points, spin-polarised): from 45 s (bands at 78 k-points) to 80 s (bands at 537 k-points) on 16 vCPUs (AMD EPYC), summing to 9.7 min.", "BoltzTraP2, band interpolation and Boltzmann transport, 4 runs (12 atoms): from 5 s (16 bands, 78 irreducible k-points) to 16 s (17 bands, 1,268 irreducible k-points) on 4 vCPUs (AMD EPYC), summing to 34 s.", "Together these used 2.6 vCPU-hours."]}}